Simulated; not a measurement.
{"formula": "CaIr2GaAs", "space_group": "P4/nmm", "property": "electric field gradients and quadrupole couplings", "method": {"name": "r²SCAN", "program": "dft", "known_error": "These runs use's own PAW data, which differ from the ground state's."}, "notes": ["The gradients are for atoms at rest. Vzz is the tensor's principal value of largest size. A coupling is the size of eQVzz/h, for the isotope's tabulated quadrupole moment Q (Stone, IAEA, INDC(NDS)-0833, 2021). A site's number counts its element's sites in the structure's order.", "Spin–orbit coupling is left out, which can move the gradients at and beside Ir. In our tests it moved some heavy elements' by next to nothing, and Bi's in Bi₂Se₃ by over half."], "caution": "Some of these results are doubtful; see the notes after them.", "structure": {"origin_choice": 2, "cell": {"a": 4.084, "c": 10.655}, "sites": [["Ca", "2c", 0.25, 0.25, 0.2518], ["Ir", "2a", 0.75, 0.25, 0], ["Ir", "2c", 0.25, 0.25, 0.6401], ["Ga", "2b", 0.75, 0.25, 0.5], ["As", "2c", 0.25, 0.25, 0.8671]], "relaxed_in": "r²SCAN", "starting_structure": "a guess, made by putting other elements into another crystal's structure, and relaxing or resizing it with learned potentials"}, "values": {"sites": {"Ca": {"Vzz_1e21_V_per_m2": 1.17, "asymmetry": 0.0, "isotope": "43Ca", "quadrupole_coupling_size_MHz": 1.15, "highest_NQR_line_MHz": 0.247}, "Ir1": {"Vzz_1e21_V_per_m2": 1.58, "asymmetry": 0.0, "Vzz_axis": "along c", "isotope": "191Ir", "quadrupole_coupling_size_MHz": 31.1, "highest_NQR_line_MHz": 15.5}, "Ir2": {"Vzz_1e21_V_per_m2": -13.5, "asymmetry": 0.0, "Vzz_axis": "along c (towards a neighbouring As)", "isotope": "191Ir", "quadrupole_coupling_size_MHz": 265, "highest_NQR_line_MHz": 133}, "Ga": {"Vzz_1e21_V_per_m2": -3.14, "asymmetry": 0.0, "isotope": "69Ga", "quadrupole_coupling_size_MHz": 13.0, "highest_NQR_line_MHz": 6.49}, "As": {"Vzz_1e21_V_per_m2": -7.32, "asymmetry": 0.0, "isotope": "75As", "quadrupole_coupling_size_MHz": 55.0, "highest_NQR_line_MHz": 27.5}}}, "ground_state": {"method": "r²SCAN", "program": "dft", "energy_above_hull_meV_per_atom": 10, "magnetic_order": "none"}, "notes_on_the_results": {"notes": ["At Ir1, a coarser mesh of k-points changes the gradient by 5%.", "By Löwdin's projections in the DFT code, Ir1's d orbitals hold 8.12 electrons, and dxy + dx²−y² − (dxz + dyz)/2 − dz² is −0.18, with z along the axis of Vzz; Ir2's d orbitals hold 8.25 electrons, and dxy + dx²−y² − (dxz + dyz)/2 − dz² is +0.17, with z along the axis of Vzz. These counts move charge from anions to cations, so they compare only between sites with like neighbours, and to about 0.03 electron. A positive imbalance makes Vzz more positive, but uneven p orbitals, which aren't counted, often outweigh it.", "The gradient at Ir1 and Ir2 is less sure than the known error says.", "At Ca, Ga and As, a coarser mesh of k-points may change the gradient by up to a quarter, or by 0.04 × 10²¹ V/m² where it is small."]}, "run_times": {"this_property": ["r²SCAN single point with electric field gradients (10 atoms, 2,250 k-points): 2.8 min on 4 vCPUs (Intel Xeon).", "r²SCAN single point with electric field gradients on a coarser k-mesh as a check (10 atoms, 1,024 k-points): 82 s on 4 vCPUs (Intel Xeon).", "r²SCAN single point (10 atoms, 486 k-points): 26 s on 4 vCPUs (AMD EPYC).", "Together these used 18 vCPU-minutes."]}}